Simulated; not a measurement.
{"formula": "Rh", "space_group": "Fm-3m", "property": "relaxed structure and ground state", "method": {"name": "PBE+D3", "program": "dft", "in_general": "The crystal is relaxed with density functional theory in a plane-wave PAW code, using PBE+D3, with spin. That is PBE, a GGA functional, with the D3(BJ) correction for dispersion forces. DFT starts from a learned potential's guess (PET-MAD or PET-OMat) where that lies near the starting structure, and from the starting structure too where the guess goes far. A few collinear magnetic orders are tried wherever a moment survives, and the relaxation keeps the starting symmetry unless such an order lowers it. All this is at 0 K, for perfectly ordered crystals, without zero-point energy, spin–orbit coupling or a Hubbard U."}, "values": {"volume_Å3_per_atom": 13.65, "density_g_per_cm3": 12.52, "formation_energy_eV_per_atom": 0.0, "band_gap_eV": 0.0, "magnetic_order": "none"}, "structure": {"cell": {"a": 3.793}, "sites": [["Rh", "4a", 0, 0, 0]], "relaxed_in": "PBE+D3", "starting_structure": "a measured one from the Crystallography Open Database", "before_relaxation": {"space_group": "Fm-3m", "cell": {"a": 3.803}, "sites": [["Rh", "4a", 0, 0, 0]]}}, "measured": ["Measured at an unlisted temperature: a = 3.803 Å (Wyckoff, Crystal Structures, volume 1, 1963; COD 9008482). The relaxed volume is 0.8% smaller."], "notes_on_the_results": {"notes": ["Relaxed Rh: space group Fm-3m, 1 atom in the primitive cell, 13.65 Å³ per atom, 12.52 g/cm³", "Neighbours: Rh has 12 Rh at 2.68 Å [cuboctahedron].", "Formation energy: 0.000 eV per atom, from fcc Rh (space group Fm-3m).", "Magnetism: no moments. No lower state came from starting with parallel or opposed spins.", "Band gap (PBE+D3): none, so it is a metal. The density of states at the Fermi level, averaged over about 0.1 eV, is 1.29 per eV per atom."]}, "run_times": {"this_calculation": ["PBE+D3 single point, 5 runs: from 1 s (1 atom, 9×9×9 k-mesh, spin-polarised) to 6 s (2 atoms, 2,048 k-points, spin-polarised, light settings) on 4 vCPUs, summing to 14 s.", "PBE+D3 relaxation, 2 runs (1 atom): 3 s (19×19×19 k-mesh, 6 steps) and 5 s (25×25×25 k-mesh, 4 steps) on 4 vCPUs.", "PBE+D3 single point with band energies (1 atom, 15×15×15 k-mesh, bands at 413 k-points): 2 s on 4 vCPUs (Intel Xeon).", "s-dftd3, D3 dispersion energies at several volumes (1 atom): 1 s on 4 vCPUs (Intel Xeon).", "Together these used 1.7 vCPU-minutes."]}}